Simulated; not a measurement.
{"formula": "PrP2", "space_group": "P2_1/c", "property": "plasma frequency and Fermi velocity", "method": {"name": "r²SCAN", "program": "Our DFT code and BoltzTraP2 26.3.1", "known_error": "In our tests on 28 metals, its plasma frequencies missed the measured ones by 13% in the median and were mostly too high, most of all in the magnets Fe and FeSn, at 1.7 and 2.6 times the measured."}, "notes": ["BoltzTraP2 interpolated the bands from 600 irreducible k-points. The sums over the Fermi surface are at 300 K, without spin–orbit coupling. The plasma frequency is Drude's, unscreened. All electrons are taken to have one mean free path λ, which isn't calculated. Correlations that make electrons heavier are left out.", "The remaining notes are on the crystal's structure and ground state.", "Pr is calculated as trivalent, with its 4f electrons held in the core, so their moment and levels are left out. Its PAW file is pslibrary's, regenerated with an added f projector that was set by agreement with VASP."], "caution": "Some of these results are doubtful; see the notes after them.", "values": {"plasma_frequency_eV": 0.61, "rms_fermi_velocity_1e5_m_per_s": 2.88, "resistivity_times_mean_free_path_1e-16_ohm_m2": 401, "lowest_plasma_frequency_eV": 0.34, "highest_plasma_frequency_eV": 0.72, "resistivity_times_mean_free_path_along_best_axis_1e-16_ohm_m2": 293, "resistivity_times_mean_free_path_along_worst_axis_1e-16_ohm_m2": null}, "structure": {"cell": {"a": 4.074, "b": 6.634, "c": 10.229, "beta": 105.35}, "sites": [["Pr", "4e", 0.0798, 0.1846, 0.3577], ["P", "4e", 0.3073, 0.6205, 0.4544], ["P", "4e", 0.4662, 0.1629, 0.6615]], "relaxed_in": "r²SCAN", "starting_structure": "a calculated one from the Materials Project"}, "ground_state": {"method": "r²SCAN", "program": "our DFT code", "energy_above_hull_meV_per_atom": 17, "magnetic_order_without_4f_moments": "none"}, "notes_on_the_results": {"notes": ["The plasma frequency is 0.72 eV at 33° from the normal to the bc plane, 0.68 along b and 0.34 at 14° from [10−1], with a root mean square of 0.61. On their own k-mesh, these sums have 0.038 states per eV and atom at the Fermi level.", "The resistivity times λ is 293 × 10⁻¹⁶ Ω m² at 32° from [101], 321 along b and 1100 at 15° from [10−1], with a harmonic mean of 401. A product of over 999 isn't given as a value, since it is only rough, and the k-mesh's noise can make it far too low.", "In this method it has few carriers, whose number rests on a slight overlap of the bands, so these figures are only rough.", "The remaining notes are on the crystal's structure and ground state.", "Learned potentials relaxed some other structures of this formula and put them higher, and DFT didn't calculate them, so one may still be lower.", "The ground state's bands, in r²SCAN, touch or overlap only slightly, and that functional can close a real gap."]}, "run_times": {"this_property": ["Our DFT code, r²SCAN single point with band energies, 5 runs (12 atoms, 168 k-points): from 13 s (bands at 92 k-points) to 20 s (bands at 600 k-points) on 16 vCPUs (AMD EPYC), summing to 78 s.", "BoltzTraP2, band interpolation and Boltzmann transport, 3 runs (12 atoms, 3 bands): from 2 s (92 irreducible k-points) to 3 s (600 irreducible k-points) on 4 vCPUs (AMD EPYC), summing to 8 s.", "Together these used 21 vCPU-minutes."]}}